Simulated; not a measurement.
{"formula": "NpH2", "space_group": "Fm-3m", "property": "surface energy and work function", "of": {"face": "(1 1 1)", "termination": "H, with Np at 0.77 Å beneath it as cut"}, "method": {"name": "r²SCAN on a slab", "program": "dft", "known_error": "In our r²SCAN tests on four faces of Fe and Ni, work functions were 0.25 to 1.0 eV too low, and Fe's mean surface energy matched measurement; other magnets' are untested."}, "notes": ["The slab was started in the crystal's magnetic order, and no other was tried at the face.", "Its f electrons can settle in other orbitals than the crystal's, which isn't checked directly. In our tests that moved a metal's surface energy by about 0.1 J/m², and made an oxide's far too high.", "The surface stress is rough: in our test on one face of a metal, it went from 0.8 to 1.9 N/m with the mesh and the thickness.", "The moments are sizes, for each element's outermost atoms, however deep those lie. Each is within a sphere whose radius is about 0.4 of its atom's shortest bond, so a change in that bond at the face changes the value by that alone.", "The cut breaks 16.2 Np–H (2.31 to 2.32 Å) bonds per nm², for the two new faces together.", "The slab is bare and stoichiometric. A learned potential (PET-OMat) chose its cut and starting positions, from which r²SCAN relaxed it. A reconstruction may have been missed, and no other thickness was tried.", "The values leave out spin–orbit coupling.", "The remaining notes are on the crystal's structure and ground state.", "A real form can lie above another if it is made at high pressure or temperature. DFT can also misrank two forms, as r²SCAN puts rutile above anatase, and hcp Co above bcc.", "A partly filled 5f shell has several states in r²SCAN, and a calculation can end in one that is up to 0.1 eV per atom above the lowest, with another gap and another ranking of the magnetic orders. In our tests, r²SCAN's volumes for metals with moments on uranium, plutonium or americium ran from 6% too small to 15% too large.", "The ground state's moments on neptunium are the spins alone, without the orbital moments that spin–orbit coupling brings. The real moments on neptunium, and their order, may be quite different, and in many such metals they vanish.", "DFT can miss strong correlation in the 5f bands of neptunium, so the real states at the Fermi level may be quite different.", "r²SCAN can give a metal moments that are too large, or that the real one lacks, and can choose the wrong order."], "caution": "Some of these results are doubtful; see the notes after them.", "values": {"surface_energy_J_per_m2": 0.8, "work_function_eV": 2.48, "tensile_surface_stress_averaged_over_directions_N_per_m": 0.2, "outer_atoms_move_out_from_slab_middle_A": {"H": 0.08}, "moment_within_spheres_of_topmost_atoms_μB": {"Np": 3.25}, "their_moment_within_spheres_in_the_crystal_μB": {"Np": 3.26}}, "structure": {"cell": {"a": 5.34}, "sites": [["Np", "4a", 0, 0, 0], ["H", "8c", 0.25, 0.25, 0.25]], "relaxed_in": "r²SCAN", "starting_structure": "a calculated one from the Materials Project", "slab": {"atoms": 48, "thickness_A": 12.3, "surface_cell": {"a": 3.75, "b": 13.18, "gamma": 90.0}}}, "ground_state": {"method": "r²SCAN", "program": "dft", "energy_above_hull_meV_per_atom": 20, "magnetic_order": "antiferromagnetic"}, "notes_on_the_results": {"notes": ["The final run lies 0.07 J/m² above the end of the relaxation, so it may be in another state of its spins or orbitals, in which the atoms weren't relaxed.", "The final run leaves forces of up to 0.13 eV/Å, so the moves are rough.", "The remaining notes are on the crystal's structure and ground state.", "The crystal lies 20 meV per atom above another structure of this formula, one built by analogy with a form of ThH₂, in space group Fm-3m too but with its atoms arranged differently.", "In its magnetic order, a distortion strains the crystal by up to 1.5%, which is averaged out in the structure that is given.", "Spin–orbit coupling takes the ground state's density of states at the Fermi level from 0.28 to 0.35 per eV per atom."]}, "run_times": {"this_property": ["The learned potential PET-OMat, first guess at the structure, which DFT may not use (12 atoms): 11 s on 4 vCPUs (Intel Xeon).", "The learned potential PET-OMat, screening and relaxations of candidate slabs, 4 runs: from 53 s (at most 96 atoms, 1 face) to 2.9 min (at most 96 atoms, 6 faces) on 16 vCPUs, summing to 6.8 min.", "r²SCAN relaxation in a fixed cell, 5 runs (spin-polarised, cell with vacuum): from 1.7 min (12 atoms, 100 k-points, 6 steps) to 28 min (36 atoms, 40 k-points, 6 steps) on 16 vCPUs (AMD EPYC), summing to 76 min.", "r²SCAN single point, 8 runs (spin-polarised): from 27 s (12 atoms, 1,350 k-points) to 11 min (48 atoms, 75 k-points, cell with vacuum) on 16 vCPUs (AMD EPYC), summing to 29 min.", "r²SCAN single point (36 atoms, 75 k-points, spin-polarised, cell with vacuum): 6.4 min on 32 vCPUs (AMD EPYC).", "Together these used 33 vCPU-hours.", "These runs were for 5 cuts of its faces together."]}}